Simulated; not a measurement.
{"formula": "Sr3ScRhO6", "space_group": "R-3c", "property": "vacancy", "of": {"defect": "O vacancy", "charge": 0}, "method": {"name": "r²SCAN supercell, relaxed in a fixed cell", "program": "dft", "known_error": "In 25 pure metals the vacancy's energy was 0.3 eV from the measured one on average and up to 1.1 eV off, and O's in twelve oxides 0.8 eV and up to 1.9; no alloy or metallic compound was checked, and of magnetic compounds only two oxides, whose O vacancies were 0.3 and 0.9 eV too high."}, "notes": ["It is in a supercell of 88 atoms that repeats every 11.0 Å.", "In the compound the chemical potential of O is at most its element's, and wherever it is lower, the vacancy costs less by as much.", "Only the neutral defect was calculated, though in a crystal with a gap a charged one may cost less.", "The remaining notes are on the crystal's structure and ground state.", "In our tests on compounds of Rh, Ir, Pd, Pt or Au with oxygen or a halogen, the gap in r²SCAN was typically 30 to 50% narrower than HSE06's, which may itself be too wide."], "values": {"formation_energy_with_its_atom_put_in_its_element_eV": 4.67, "the_same_with_no_atom_moved_eV": 5.39, "element_as": "O₂ molecules", "change_of_net_moment_muB": 0.0}, "structure": {"cell": {"a": 9.681, "c": 11.036}, "sites": [["Sr", "18e", 0.3695, 0, 0.25], ["Sc", "6a", 0, 0, 0.25], ["Rh", "6b", 0, 0, 0], ["O", "36f", 0.0206, 0.1733, 0.381]], "relaxed_in": "r²SCAN", "starting_structure": "a calculated one from the Materials Project"}, "ground_state": {"method": "r²SCAN", "program": "dft", "energy_above_hull_meV_per_atom": 0, "magnetic_order": "none"}, "notes_on_the_results": {"notes": ["Relaxing moves the nearest atoms: 1 Rh by 0.26 Å inwards; 1 Sc by 0.14 Å outwards.", "The crystal's gap in r²SCAN is 2.76 eV, and the vacancy leaves 2.0 electrons in it, about 0.4 eV above the valence band. Further filled levels lie up to about 0.3 eV above the valence band.", "A learned potential (PET-OMat) gave DFT its first guess, and found no other low minimum by pushing the atoms around this vacancy."]}, "run_times": {"this_property": ["The learned potential PET-OMat, relaxations of a supercell with a vacancy (87 atoms, 1 defect position): 57 s on 16 vCPUs (AMD EPYC).", "r²SCAN relaxation in a fixed cell, 2 runs (4 k-points): 23 s (87 atoms, 6 steps) and 28 s (88 atoms, 5 steps) on 16 vCPUs (AMD EPYC).", "r²SCAN single point, 4 runs (87 atoms): from 16 s (4 k-points) to 95 s (3×3×3 k-mesh) on 16 vCPUs (AMD EPYC), summing to 3.0 min.", "r²SCAN single point, 2 runs (22 atoms): 9 s (16 k-points) and 16 s (108 k-points) on 4 vCPUs (AMD EPYC).", "Together these used 79 vCPU-minutes.", "Its runs, timed or not, include those on the perfect crystal, but not any shared ones behind its element's energy."]}}